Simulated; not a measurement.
{"formula": "SrRuPdAs2", "space_group": "I-4m2", "property": "magnetic moments under pressure", "method": {"name": "r²SCAN, from cells of slightly less and more volume with the shape and atoms relaxed, at 0 K", "program": "dft", "known_error": "In our tests of r²SCAN on three strongly magnetic metals, the net moment's fall with pressure was within 12% of the measured one in two of them, but three times too small in YFe₂, and in 29 crystals whose d ln m/d ln V was 1 or more, another meta-GGA found no magnetic order in half, and typically differed by a factor of two in the rest."}, "caution": "Some of these results are doubtful; see the notes after them.", "values": {"log_moment_slope_with_log_volume": null, "hydrostatic_bulk_modulus_GPa": 77.0}, "structure": {"cell": {"a": 4.067, "c": 12.284}, "sites": [["Sr", "2a", 0, 0, 0], ["Ru", "2c", 0, 0.5, 0.25], ["Pd", "2d", 0, 0.5, 0.75], ["As", "4e", 0, 0, 0.364]], "relaxed_in": "r²SCAN", "starting_structure": "a calculated one from the Alexandria database"}, "ground_state": {"method": "r²SCAN", "program": "dft", "energy_above_hull_meV_per_atom": 99, "magnetic_order": "ferromagnetic", "kind_of_order_is_decided_in_this_method": false}, "notes_on_the_results": {"notes": ["With 2% less and more volume (steps of 0.02 in ln V), and the shape and atoms relaxed, in the same magnetic order, the pressure changes by +1.62 and −1.46 GPa, which is a bulk modulus of 77.0 GPa. Each 1% of volume changes a by 0.23% and c by 0.54%.", "The moments are too weak for a slope, at 0.028 μB per atom. From the squeezed cell to the stretched one, the integral of the spin density's size is 0.012, 0.028 and 0.047 μB per atom.", "Its elastic constants didn't settle whether the structure is mechanically stable, and these results are for it with its symmetry kept.", "The remaining notes are on the crystal's structure and ground state.", "The magnetic order is undecided, since the lowest states are too close to rank with confidence. DFT often gives a metal weak moments that the real one lacks, so this one's may not be real."]}, "run_times": {"this_property": ["r²SCAN relaxation in a fixed cell, 10 runs (5 atoms, 864 k-points, spin-polarised): from 12 s to 62 s (both of those: 3 steps) on 16 vCPUs, summing to 4.4 min."]}}